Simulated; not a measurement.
{"formula": "KNaTl2I4", "space_group": "P2/m", "property": "band gap", "method": {"name": "HSE06, without phonons or spin–orbit coupling, but for the values that name the coupling", "program": "dft", "known_error": "In our tests on ten halides of Tl or Pb, HSE06 without spin–orbit coupling missed the measured gap by 0.3 eV on average, either way."}, "notes": ["The change that spin–orbit coupling makes to the gap is from HSE06 made self-consistent with it.", "In our tests on five halides of Tl or Pb, HSE06's gap with the coupling was 0.4 to 1.0 eV narrower than the measured one.", "Coordinates of k are in the reciprocal axes of the conventional cell."], "values": {"band_gap_eV": 3.51, "gap_type": "direct", "valence_top_at": "zone-boundary point k = (0, 0, 0.5)", "conduction_bottom_at": "zone-boundary point k = (0, 0, 0.5)", "least_direct_gap_eV": 3.51, "band_gap_with_spin_orbit_eV": 3.16, "least_direct_gap_with_spin_orbit_eV": 3.16}, "structure": {"cell": {"a": 8.343, "b": 4.799, "c": 8.482, "beta": 108.97}, "sites": [["K", "1a", 0, 0, 0], ["Na", "1e", 0.5, 0.5, 0], ["Tl", "1f", 0, 0.5, 0.5], ["Tl", "1g", 0.5, 0, 0.5], ["I", "2m", 0.2665, 0, 0.7678], ["I", "2n", 0.2579, 0.5, 0.239]], "relaxed_in": "r²SCAN+rVV10", "starting_structure": "a calculated one from the Alexandria database"}, "ground_state": {"method": "r²SCAN+rVV10", "program": "dft", "energy_above_hull_meV_per_atom": 26, "band_gap_eV": 3.11, "band_gap_with_spin_orbit_eV": 2.78, "magnetic_order": "none"}, "run_times": {"this_property": ["HSE06 single point with band energies, 2 runs (8 atoms): 10 s (12 k-points, bands at 2 k-points) and 11 s (16 k-points, bands at 1 k-point) on 16 vCPUs (Intel Xeon).", "HSE06+SOC single point with band energies (8 atoms, 12 k-points, bands at 2 k-points): 53 s on 16 vCPUs (Intel Xeon).", "Together these used 20 vCPU-minutes."]}}